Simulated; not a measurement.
{"formula": "CaAu2O4", "space_group": "I4_1/a", "property": "point defect", "of": {"defect": "Li on Ca's site"}, "method": {"name": "r²SCAN supercell at one k-point, searched from several starting structures in PBEsol, corrected for its size, and set against HSE06's band edges", "program": "VASP 6.6.1, with our DFT code for the band edges and the permittivity, and pydefect 0.10.1 for the correction", "known_error": "Twenty-four acceptors' levels were 0.26 eV from measured ones on average, and mostly too deep, and localised holes were up to 0.8 eV too deep; formation energies were 0.5 eV off for Schottky and Frenkel pairs, nearly all in halides, and a like calculation of neutral oxygen vacancies was 0.8 eV off."}, "notes": ["Charges from +1 to −1 were calculated, in a supercell of 70 atoms whose images lie 10.1 Å apart. There, at one mean-value k-point, away from Γ, VASP relaxed eight defect structures with PBEsol, and then, with r²SCAN, the best at each charge that the defect held. A relaxation stops, often at its first step in the second functional, once it is predicted to gain under 4 meV more in the first or 8 meV in the second, and that gain is counted. One that runs out of steps may have up to 50 meV left. The size correction (after Kumagai and Oba) uses a static permittivity of 9.5 to 11.8 by axis.", "The remaining notes are on the crystal's structure and ground state.", "The measured crystal that matches it was made under high pressure, and may be only metastable at normal pressure.", "In our tests on compounds of Rh, Ir, Pd, Pt or Au with oxygen or a halogen, the gap in r²SCAN was typically 30 to 50% narrower than HSE06's, which may itself be too wide.", "With spin–orbit coupling a gap in r²SCAN is usually too narrow, so it needn't be nearer the real one than the gap without."], "caution": "Some of these results are doubtful; see the notes after them.", "structure": {"origin_choice": 2, "cell": {"a": 6.012, "c": 10.07}, "sites": [["Ca", "4a", 0, 0.25, 0.125], ["Au", "8d", 0, 0, 0.5], ["O", "16f", 0.1564, 0.0445, 0.3256]], "relaxed_in": "r²SCAN", "starting_structure": "a measured one from the Crystallography Open Database"}, "values": {"host_band_gap_eV": 3.35, "stable_charges": [0, -1], "further_charges_may_be_stable": true, "transition_levels": [{"charges": "0/-1", "above_valence_band_eV": 0.66, "below_conduction_band_eV": 2.69, "kind": "hole localised at the defect"}], "formation_energy_with_fermi_level_at_valence_band_top_eV": {"0": 3.01, "-1": 3.67}, "formation_energy_with_fermi_level_in_mid_gap_eV": 1.99, "growth_for_these_energies": {"chemical_potentials_from_elements_at_0_K_eV": {"Li": -2.77, "Ca": -5.7}, "in_equilibrium_with": ["elemental Au", "solid CaO from the Materials Project", "solid Li₃AuO₃ from the Materials Project"]}, "unpaired_electrons": {"0": 1, "-1": 0}}, "ground_state": {"method": "r²SCAN", "program": "our DFT code", "energy_above_hull_meV_per_atom": 0, "magnetic_order": "none"}, "notes_on_the_results": {"notes": ["Aligned by the mean electrostatic potential, HSE06's valence-band top lies 0.92 eV below r²SCAN's, and its conduction-band bottom 0.44 eV above r²SCAN's, whose gap is 1.99 eV with the supercell's settings. These values leave out spin–orbit coupling, which narrows the ground state's gap by 0.15 eV. Unless it is said below, a deep level stays put while those edges move, so its depth changes by that edge's shift.", "At the level (0/−1) the hole is localised on and around one O (one with 2 Au and 1 Ca neighbours). Its energy is taken from the orbital that it empties, in the distorted cell with that orbital filled, since r²SCAN would spread it out, and moves with the valence-band top from r²SCAN to HSE06. In our tests holes that spread this far over their neighbours came out 0.2 to 0.3 eV too deep in a cell of the usual size. It isn't known whether the defect can turn positive, since no starting structure put a second hole into the first one's distortion.", "At a charge of −1, it has 8 O at 2.44 to 2.59 Å, where Ca had 8 O at 2.46 to 2.55 Å. At a charge of 0 the defect has the localised hole. 30% of its orbital is on one O, with 32% in all on two Au and 10% on another O nearby. The first O's 2 bonds to Au, of 2.00 Å, shorten by between 0.03 and 0.05 Å, and its bond to Ca, of 2.42 Å, lengthens by 0.05 Å. Farther out, one Li at 2.56 Å moves most, by 0.56 Å outwards.", "By these energies the crystal can't form from O₂ at 1000 K and 1 bar (−1.10 eV for O), so the growth that needs the least of that gas is taken, whether or not it is the best.", "The following capture's numbers are only for information, and aren't settled, since the carrier is loosely trapped, and in GaN such a one's emission came out 0.8 eV too low. At a charge of 0 the defect can capture an electron from the conduction-band bottom, which frees 2.69 eV. The atoms then move, by 2.1 amu^½ Å in mass-weighted distance, and give 0.31 eV to phonons, so the emission peaks at 2.38 eV. Of that relaxation, 0.12 eV is the correction for the cell's size, mostly for the ions' polarisation beyond it. The motion and its forces are only those within the cell. By the forces that set off that motion, the phonons' mean energy is 52 meV, and so the Huang–Rhys factor is 6.0. That makes the band 0.30 eV wide at half its height in the cold, and 0.34 eV at 300 K. The two states' parabolas cross 4.5 eV up, which is the classical barrier to capture without light. Any error in HSE06's gap passes into these energies.", "Only the nearest neighbours are listed, so longer bonds may be left out. HSE06 often makes so wide a gap too narrow, by a few tenths of an eV or, in the widest, by over 2 eV, so levels may lie further from one edge or both than is given, and one just inside the true gap may be missed. The edges' error also passes into the formation energies of charged states, and of those with a shallow or localised carrier."]}, "run_times": {"this_property": ["Our DFT code, r²SCAN single point (14 atoms, 4×4×4 k-mesh): 8 s on 4 vCPUs (AMD EPYC).", "Our DFT code, HSE06 single point with band energies (14 atoms, 4×4×4 k-mesh, bands at 1 k-point): 33 s on 16 vCPUs (AMD EPYC).", "Our DFT code, r²SCAN single point with band energies (14 atoms, 5×5×5 k-mesh, bands at 4 k-points): 9 s on 4 vCPUs (AMD EPYC).", "Our DFT code, r²SCAN DFPT Γ-point phonons, permittivity and Born charges with their ground state (14 atoms, 75 k-points, further k-points of its own for the field's response): 26 s on 16 vCPUs (AMD EPYC).", "pydefect, finite-size charge corrections, 12 runs: 2 to 3 s each on 4 vCPUs (Intel Xeon), summing to 25 s.", "Its runs, timed or not, include those on the perfect crystal, and any on an element, but not those behind its hull of competing phases."]}}